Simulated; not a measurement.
{"formula": "Sr2YCu2FeO7", "space_group": "Ima2", "property": "surface energy and band edges", "of": {"face": "(3 1 0)", "terminations": ["Cu, with Fe at 0.14 Å beneath it as cut", "Cu, with SrO2 at 0.69 Å beneath it as cut"]}, "method": {"name": "r²SCAN+U (U = 2.5 eV on Fe) on a slab, with HSE06 for the band edges that are marked so", "program": "dft"}, "notes": ["The cut breaks 11.9 Sr–O (2.47 to 3.07 Å), 7.9 Cu–O (1.92 to 2.38 Å), 5.3 Y–O (2.36 to 2.43 Å) and 1.3 Fe–O (1.87 Å) bonds per nm², for the two new faces together.", "The slab's two sides differ, so its energy and stress are their means, and any pair of numbers is in the order of the terminations.", "With a U, the d or f electrons at a face may have several states, and no other was sought.", "The slab is bare and stoichiometric. A learned potential (PET-OMat) chose its cut and starting positions, from which r²SCAN+U relaxed it, with its middle held.", "The remaining notes are on the crystal's structure and ground state.", "r²SCAN binds monovalent Cu in oxides too weakly against divalent Cu and the metal, by about 0.1 eV for each Cu atom in our test against measurement. So it makes Cu₂O unstable against CuO and Cu, though the real one is stable.", "r²SCAN+U can choose the wrong magnetic order, or give one to a crystal that really has none."], "caution": "Some of these results are doubtful; see the notes after them.", "structure": {"cell": {"a": 22.99, "b": 5.452, "c": 5.377}, "sites": [["Sr", "8c", 0.1499, 0.0134, 0], ["Y", "4a", 0, 0, 0.0032], ["Cu", "8c", 0.0713, 0.5004, 0.0035], ["Fe", "4b", 0.25, 0.5669, 0.9555], ["O", "4b", 0.25, 0.6138, 0.6028], ["O", "8c", 0.0615, 0.2471, 0.251], ["O", "8c", 0.0644, 0.748, 0.2558], ["O", "8c", 0.1743, 0.0394, 0.5213]], "relaxed_in": "r²SCAN+U (U = 2.5 eV on Fe)", "starting_structure": "a calculated one from the Materials Project", "slab": {"atoms": 130, "thickness_A": 22.2, "surface_cell": {"a": 5.38, "b": 14.36, "gamma": 79.2}}}, "values": {"mean_surface_energy_J_per_m2": null, "ionisation_energy_eV": null, "electron_affinity_eV": null}, "ground_state": {"method": "r²SCAN+U", "program": "dft", "energy_above_hull_meV_per_atom": 7, "magnetic_order": "antiferromagnetic"}, "notes_on_the_results": {"notes": ["The slab, or the cell that it's set against, may not have kept the crystal's state of spins and orbitals, since the slab has under a quarter of that cell's gap. So its figures are unreliable, and none is given as a value.", "The remaining notes are on the crystal's structure and ground state.", "Learned potentials relaxed some other structures of this formula and put them higher, and DFT didn't calculate them, so one may still be lower.", "The crystal has moments on Cu, which has no U, and in our tests on such compounds the gap in r²SCAN+U was typically a third of HSE06's."], "on_the_method": {"known_error": "None applies, since it gives no value."}}, "run_times": {"this_property": ["The learned potential PET-OMat, first guess at the structure, which DFT may not use (26 atoms): 6 s on 4 vCPUs (AMD EPYC).", "The learned potential PET-OMat, screening and relaxations of candidate slabs, 9 runs: from 10 s (at most 96 atoms) to 5.7 min (at most 200 atoms, 8 faces) on 16 vCPUs, summing to 18 min.", "r²SCAN+U single point, 28 runs (spin-polarised): from 29 s (26 atoms, 88 k-points) to 37 min (104 atoms, 32 k-points, cell with vacuum) on 16 vCPUs, summing to 5.0 h.", "r²SCAN+U single point, 7 runs (spin-polarised, cell with vacuum): from 19 min (130 atoms, 40 k-points) to 31 min (156 atoms, 32 k-points) on 32 vCPUs (Intel Xeon), summing to 2.9 h.", "r²SCAN+U relaxation in a fixed cell, 6 runs (spin-polarised, cell with vacuum): from 2.7 min (104 atoms, 6 k-points, 6 steps) to 22 min (78 atoms, 21 k-points, 5 steps) on 16 vCPUs, summing to 61 min.", "r²SCAN+U relaxation in a fixed cell, 3 runs (spin-polarised, cell with vacuum): from 13 min (130 atoms, 21 k-points, 6 steps) to 21 min (156 atoms, 15 k-points, 5 steps) on 32 vCPUs (Intel Xeon), summing to 54 min.", "HSE06 single point with band energies (26 atoms, 25 k-points, bands at 6 k-points, spin-polarised): 1.9 min on 16 vCPUs (AMD EPYC).", "r²SCAN+U single point with band energies (26 atoms, 25 k-points, bands at 1 k-point, spin-polarised): 94 s on 4 vCPUs (Intel Xeon).", "r²SCAN+U single point with band energies (156 atoms, 32 k-points, bands at 17 k-points, spin-polarised, cell with vacuum): 54 min on 32 vCPUs (Intel Xeon).", "r²SCAN+U single point with band energies (26 atoms, 64 k-points, bands at 1 k-point, spin-polarised): 41 s on 16 vCPUs (Intel Xeon).", "HSE06 single point (78 atoms, 8 k-points, spin-polarised, cell with vacuum): 45 min on 16 vCPUs (Intel Xeon).", "HSE06 single point, 2 runs (spin-polarised, cell with vacuum): 14 min (78 atoms, 8 k-points) and 32 min (104 atoms, 6 k-points) on 32 vCPUs (Intel Xeon).", "Together these used 290 vCPU-hours.", "These runs were for 7 cuts of its faces together."]}}